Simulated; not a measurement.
{"formula": "YF3", "space_group": "P-3c1", "property": "point defect", "of": {"defect": "O on F's site", "site": ["F", "2a", 0, 0, 0.25]}, "method": {"name": "r²SCAN supercell at one k-point, searched from several starting structures in PBEsol, corrected for its size, and set against HSE06's band edges", "program": "VASP 6.6.1, with our DFT code for the band edges and the permittivity, and pydefect 0.10.1 for the correction", "known_error": "Twenty-four acceptors' levels were 0.26 eV from measured ones on average, and mostly too deep; formation energies were 0.5 eV off for Schottky and Frenkel pairs, nearly all in halides, and a like calculation of neutral oxygen vacancies was 0.8 eV off."}, "notes": ["Only the nearest neighbours are listed, so longer bonds may be left out.", "The remaining notes are on the crystal's structure and ground state.", "A real form can lie above another if it is made at high pressure or temperature. DFT can also misrank two forms, as r²SCAN puts rutile above anatase, and hcp Co above bcc.", "The gap of a halide in r²SCAN is typically 25 to 35% too narrow, by our tests."], "caution": "Some of these results are doubtful; see the notes after them.", "values": {"stable_charges": null, "transition_levels": null, "formation_energy_with_fermi_level_at_valence_band_top_eV": null, "formation_energy_with_fermi_level_in_mid_gap_eV": null}, "structure": {"cell": {"a": 6.765, "c": 6.95}, "sites": [["Y", "6f", 0.3458, 0, 0.25], ["F", "2a", 0, 0, 0.25], ["F", "4d", "1/3", "2/3", 0.1822], ["F", "12g", 0.0675, 0.3742, 0.9211]], "relaxed_in": "r²SCAN", "starting_structure": "a calculated one from the Materials Project"}, "ground_state": {"method": "r²SCAN", "program": "our DFT code", "energy_above_hull_meV_per_atom": 27, "magnetic_order": "none"}, "notes_on_the_results": {"notes": ["Charges from +3 to −1 were calculated, in a supercell of 72 atoms whose images lie 9.7 Å apart. There, at one mean-value k-point, away from Γ, VASP relaxed 18 defect structures with PBEsol, and then, with r²SCAN, the best at each charge that the defect held. A relaxation stops, often at its first step in the second functional, once it is predicted to gain under 4 meV more in the first or 8 meV in the second, and that gain is counted. One that runs out of steps may have up to 50 meV left. The size correction (after Kumagai and Oba) uses a static permittivity of 12.5 to 14.4 by axis. Of three sites it is on the one that is lowest at a charge of −1, by 0.07 and 0.16 eV in PBEsol. Its other charges were started only there, and on another site its levels may differ.", "The band edges are HSE06's, by our DFT code, 10.0 eV apart. Aligned by the mean electrostatic potential, HSE06's valence-band top lies 1.08 eV below r²SCAN's, and its conduction-band bottom 0.48 eV above r²SCAN's, whose gap is 8.46 eV with the supercell's settings. Unless it is said below, a deep level stays put while those edges move, so its depth changes by that edge's shift.", "The defect's levels aren't settled, since at a charge of +1 a run didn't finish or didn't settle.", "The study goes on without counting those runs of the defect, so none of the numbers below is settled. As the Fermi level rises through the gap, the defect's charge goes from +3 to +2, then +1, then 0, then −1. (+3/+2) lies 0.49 eV above the valence-band top and 9.53 eV below the conduction-band bottom. (+2/+1) lies 1.37 eV above the valence-band top and 8.65 eV below the conduction-band bottom. (+1/0) lies 1.79 eV above the valence-band top and 8.23 eV below the conduction-band bottom. (0/−1) lies 3.54 eV above the valence-band top and 6.48 eV below the conduction-band bottom. A missing state could only deepen the acceptor level.", "At a charge of −1, it has 3 Y at 2.15 Å and 6 F at 2.68 Å, where F had 3 Y at 2.34 Å and 6 F at 2.62 Å. At a charge of 0, with one unpaired electron and 88% of the atoms' spin on one O, it has 3 Y at 2.38 Å and 6 F at 2.63 Å, where F had 3 Y at 2.34 Å and 6 F at 2.62 Å. At a charge of +1, it has 5 F at 1.49 to 2.76 Å and 2 Y at 2.33 to 2.35 Å, where F had 3 Y at 2.34 Å and 6 F at 2.62 Å (of which 1 Y is now 3.08 Å away and 1 F is now 2.91 Å away), and lies 0.9 Å off the site. At a charge of +2, with one unpaired electron and 61% of the atoms' spin on one O, it has 5 F at 1.42 to 2.54 Å and 2 Y at 2.35 to 2.40 Å, where F had 3 Y at 2.34 Å and 6 F at 2.62 Å (of which 1 Y is now 3.08 Å away and 1 F is now 2.92 Å away), and lies 0.6 Å off the site, and one F atom has moved 2.1 Å towards the defect's site. At a charge of +3, it has 5 F at 1.42 to 2.62 Å and 2 Y at 2.38 to 2.45 Å, where F had 3 Y at 2.34 Å and 6 F at 2.62 Å (of which 1 Y is now 3.26 Å away and 1 F is now 2.85 Å away), and lies 0.8 Å off the site, and one F atom has moved 2.2 Å off its site.", "Formation energy, not settled: 0.36 eV with the Fermi level in mid-gap (−1.82 eV at the valence-band top and −4.65 eV at the conduction-band bottom), under the conditions of growth that favour the defect most, with chemical potentials, counted from the elements at 0 K, of −1.10 eV for O and −3.09 eV for F, in equilibrium with O₂ gas at 1000 K and 1 bar and solid Y₃O₂F₅ (structure by analogy). Where the energy is below zero, the defect would form until it had moved the Fermi level.", "At a charge of 0 the defect can capture an electron from the conduction-band bottom, which frees 6.48 eV. Its luminescence isn't settled, since its levels aren't, so these numbers are only for information. The atoms then move, by 4.0 amu^½ Å in mass-weighted distance, and give 2.04 eV to phonons, so the emission peaks at 4.44 eV. Of that relaxation, 0.65 eV is the correction for the cell's size, mostly for the ions' polarisation beyond it. The motion and its forces are only those within the cell. By the forces that set off that motion, the phonons' mean energy is 37 meV, and so the Huang–Rhys factor is 55. That makes the band 0.65 eV wide at half its height in the cold, and 0.82 eV at 300 K. The two states' parabolas cross 2.4 eV up, which is the classical barrier to capture without light. Any error in HSE06's gap passes into these energies.", "At a charge of +1 at least one starting structure didn't settle, or rearranged the whole cell, and is left out.", "The remaining notes are on the crystal's structure and ground state.", "The crystal lies 27 meV per atom above another structure of this formula, a measured one (COD 4124705) in space group Pnma."]}, "run_times": {"this_property": ["Our DFT code, r²SCAN single point (24 atoms, 48 k-points): 8 s on 4 vCPUs (Intel Xeon 6975P-C).", "Our DFT code, HSE06 single point (24 atoms, 18 k-points): 24 s on 16 vCPUs (AMD EPYC).", "Our DFT code, r²SCAN single point with band energies (24 atoms, 5×5×5 k-mesh, bands at 4 k-points): 8 s on 4 vCPUs (AMD EPYC 9R45).", "Our DFT code, r²SCAN DFPT Γ-point phonons, permittivity and Born charges with their ground state (24 atoms, 48 k-points, further k-points of its own for the field's response): 49 s on 16 vCPUs (AMD EPYC).", "pydefect, finite-size charge corrections, 21 runs: 2 to 3 s each on 4 vCPUs, summing to 47 s.", "Its runs, timed or not, include those on the perfect crystal, and any on an element, but not those behind its hull of competing phases."]}}